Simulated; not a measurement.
{"formula": "HfPtSn", "space_group": "F-43m", "property": "relaxed structure and ground state", "method": {"name": "PBE+D3", "program": "dft", "in_general": "The crystal is relaxed with density functional theory in a plane-wave PAW code, using PBE+D3, with spin. That is PBE, a GGA functional, with the D3(BJ) correction for dispersion forces. DFT starts from a learned potential's guess (PET-MAD or PET-OMat) where that lies near the starting structure, and from the starting structure too where the guess goes far. A few collinear magnetic orders are tried wherever a moment survives, and the relaxation keeps the starting symmetry unless such an order lowers it. All this is at 0 K, for perfectly ordered crystals, without zero-point energy, spin–orbit coupling or a Hubbard U."}, "values": {"volume_Å3_per_atom": 21.12, "density_g_per_cm3": 12.9, "formation_energy_eV_per_atom": -0.944, "band_gap_eV": 0.92, "least_direct_gap_eV": 1.88, "magnetic_order": "none"}, "structure": {"cell": {"a": 6.328}, "sites": [["Hf", "4a", 0, 0, 0], ["Pt", "4c", 0.25, 0.25, 0.25], ["Sn", "4b", 0.5, 0.5, 0.5]], "relaxed_in": "PBE+D3", "starting_structure": "a calculated one from the Open Quantum Materials Database", "before_relaxation": {"space_group": "F-43m", "cell": {"a": 6.37}, "sites": [["Hf", "4a", 0, 0, 0], ["Pt", "4c", 0.25, 0.25, 0.25], ["Sn", "4b", 0.5, 0.5, 0.5]]}}, "notes_on_the_results": {"notes": ["Relaxed HfPtSn: space group F-43m, 3 atoms in the primitive cell, 21.12 Å³ per atom, 12.90 g/cm³", "Neighbours: Hf has 4 Pt at 2.74 Å and 6 Sn at 3.16 Å. Pt has 4 Sn at 2.74 Å and 4 Hf at 2.74 Å. Sn has 4 Pt at 2.74 Å and 6 Hf at 3.16 Å.", "Formation energy: −0.944 eV per atom, from hcp Hf (space group P6_3/mmc), fcc Pt (space group Fm-3m) and white Sn (space group I4_1/amd; PBE+D3 puts this form 49 meV per atom lower than grey Sn).", "Magnetism: no moments survive from a start with parallel spins.", "Band gap (PBE+D3): 0.92 eV, indirect, from Γ to X. The least direct gap is 1.88 eV, at X."]}, "run_times": {"this_calculation": ["The learned potential PET-MAD, first guess at the structure, which DFT may not use (3 atoms): 14 s on 4 vCPUs (AMD EPYC).", "PBE+D3 single point, 3 runs (3 atoms): from 4 s (9×9×9 k-mesh) to 5 s (864 k-points) on 4 vCPUs (AMD EPYC), summing to 14 s.", "PBE+D3 relaxation (3 atoms, 7×7×7 k-mesh, 4 steps): 5 s on 4 vCPUs (AMD EPYC).", "PBE+D3 single point with band energies, 5 runs (3 atoms, 7×7×7 k-mesh): from 3 s (bands at 11 k-points) to 6 s (bands at 73 k-points) on 4 vCPUs (AMD EPYC), summing to 19 s.", "s-dftd3, D3 dispersion energies at several volumes (3 atoms): 1 s on 4 vCPUs (AMD EPYC).", "Together these used 3.5 vCPU-minutes."]}}